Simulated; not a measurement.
{"formula": "Rh3Zn2In", "space_group": "P4/mmm", "property": "relaxed structure and formation energy", "method": {"name": "r²SCAN", "program": "dft", "known_error": "On alloys and other crystals with few anions or none in our tests, it missed measured formation enthalpies by 0.05 eV per atom and volumes by 1.5% on average. Its competing phases and elements may have used any of our builds. Put on one zero, their energies agreed within 0.13 meV per atom in nine of ten, but about one magnetic run in fifty ended in another state."}, "notes": ["A learned potential took the relaxation's first steps, and DFT finished it. No distortion of lower symmetry was looked for, except any that an order of spins or orbitals brings, so the crystal may be unstable against one.", "The hull is built from a list of measured and predicted phases of these elements, in the same method. Most of those were relaxed by a learned potential and then loosely by DFT, which in a few left the potential's cell as it was.", "In our tests the cohesive energies of 22 transition metals missed by 0.4 eV per atom on average, and a compound carries its elements' errors in proportion.", "The states at the Fermi level are averaged over about 0.1 eV.", "A label such as Rh1 counts that element's sites, in the structure's order.", "The formation energy is relative to fcc Rh, hcp Zn and tetragonal In.", "Our list of phases has no other structure of this formula, so none was compared."], "structure": {"cell": {"a": 3.07, "c": 9.12}, "sites": [["Rh", "1a", 0, 0, 0], ["Rh", "2g", 0, 0, 0.318], ["Zn", "2h", 0.5, 0.5, 0.1566], ["In", "1d", 0.5, 0.5, 0.5]], "relaxed_in": "r²SCAN", "before_relaxation": {"source": "a calculated one from the Alexandria database", "space_group": "P4/mmm", "cell": {"a": 3.108, "c": 9.213}, "sites": [["Rh", "1a", 0, 0, 0], ["Rh", "2g", 0, 0, 0.3189], ["Zn", "2h", 0.5, 0.5, 0.1565], ["In", "1d", 0.5, 0.5, 0.5]]}}, "values": {"formation_energy_eV_per_atom": -0.478, "energy_above_hull_meV_per_atom": 6, "cohesive_energy_eV_per_atom": 4.09, "band_gap_eV": 0.0, "states_at_fermi_level_per_eV_per_atom": 0.36, "unenhanced_sommerfeld_coefficient_mJ_per_K2_per_mol_of_atoms": 0.85, "density_g_per_cm3": 10.71, "volume_Å3_per_atom": 14.33, "magnetic_order": "none", "dimensions_of_bonding": 3, "is_polar": false, "nearest_neighbours_Å": {"Rh–Zn": 2.6, "Rh–In": 2.73}, "neighbours": {"Rh1": "8 Zn at 2.60 Å and 6 Rh (2 at 2.90 and 4 at 3.07 Å)", "Rh2": "4 Zn at 2.62 Å, 4 In at 2.73 Å and 5 Rh (1 at 2.90 and 4 at 3.07 Å)", "Zn": "8 Rh (4 at 2.60 and 4 at 2.62 Å), 5 Zn (1 at 2.86 and 4 at 3.07 Å) and 1 In at 3.13 Å", "In": "8 Rh at 2.73 Å, 4 In at 3.07 Å and 2 Zn at 3.13 Å"}, "lowest_mixture_of_other_formulas": [{"formula": "Rh2ZnIn", "space_group": "Fm-3m", "share_of_atoms": 0.667, "formation_energy_eV_per_atom": -0.507, "structure_is_from": "the Materials Project"}, {"formula": "RhZn", "space_group": "Pm-3m", "share_of_atoms": 0.333, "formation_energy_eV_per_atom": -0.436, "structure_is_from": "the Materials Project"}], "energy_above_that_mixture_meV_per_atom": 6}, "notes_on_the_results": {"notes": ["The relaxed crystal is itself among the listed phases, one from Alexandria.", "No lower state came from starting with parallel spins."]}, "run_times": {"relaxation_and_ground_state": ["The learned potential PET-MAD, first guess at the structure, which DFT may not use (6 atoms): 10 s on 4 vCPUs (AMD EPYC).", "r²SCAN single point, 5 runs (6 atoms): from 7 s (384 k-points, light settings) to 12 s (384 k-points, spin-polarised, light settings) on 4 vCPUs (AMD EPYC), summing to 49 s.", "r²SCAN relaxation (6 atoms, 432 k-points, 5 steps): 14 s on 4 vCPUs (AMD EPYC).", "r²SCAN single point with band energies (6 atoms, 486 k-points, bands at 234 k-points): 18 s on 4 vCPUs (AMD EPYC).", "Together these used 6.1 vCPU-minutes."]}}